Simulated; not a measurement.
{"formula": "Fe2AuCl6", "space_group": "C2", "property": "electric field gradients and quadrupole couplings", "method": {"name": "r²SCAN+U+rVV10 (U = 2.5 eV on Fe)", "program": "dft", "known_error": "These runs use the DFT code's usual PAW data, as the ground state did."}, "notes": ["The gradients are for atoms at rest. Vzz is the tensor's principal value of largest size. A coupling is the size of eQVzz/h, for the isotope's tabulated quadrupole moment Q (Stone, IAEA, INDC(NDS)-0833, 2021). A site's number counts its element's sites in the structure's order.", "Spin–orbit coupling is left out, which can move the gradients at and beside Au. In our tests it moved some heavy elements' by next to nothing, and Bi's in Bi₂Se₃ by over half.", "The gradients are those of the magnetic state, whose order, uneven filling of the orbitals or slight distortion can give a site a gradient or an asymmetry that the structure's symmetry forbids. Where it makes a site's atoms differ, the largest is given. An NQR line leaves out the hyperfine field of that order, which would split it.", "The remaining notes are on the crystal's structure and ground state.", "In our tests on five chlorides and bromides, the gap in r²SCAN with a U was up to 1.5 eV too narrow.", "r²SCAN+U+rVV10 can choose the wrong magnetic order, or give one to a crystal that really has none.", "With a U, an order of the d orbitals can distort a crystal far more than it really does."], "caution": "Some of these results are doubtful; see the notes after them.", "values": {"sites": {"Fe1": {"Vzz_1e21_V_per_m2": -4.38, "asymmetry": 0.61}, "Fe2": {"Vzz_1e21_V_per_m2": 14.4, "asymmetry": 0.21}, "Au1": {"Vzz_1e21_V_per_m2": -26.9, "asymmetry": 0.63, "Vzz_axis": "towards a neighbouring Cl", "isotope": "197Au", "quadrupole_coupling_size_MHz": 355, "highest_NQR_line_MHz": 189}, "Au2": {"Vzz_1e21_V_per_m2": -35.6, "asymmetry": 0.19, "Vzz_axis": "towards a neighbouring Cl", "isotope": "197Au", "quadrupole_coupling_size_MHz": 471, "highest_NQR_line_MHz": 237}, "Cl1": {"Vzz_1e21_V_per_m2": 9.22, "asymmetry": 0.45, "isotope": "35Cl", "quadrupole_coupling_size_MHz": 18.2, "highest_NQR_line_MHz": 9.4}, "Cl2": {"Vzz_1e21_V_per_m2": 9.52, "asymmetry": 0.89, "isotope": "35Cl", "quadrupole_coupling_size_MHz": 18.8, "highest_NQR_line_MHz": 10.6}, "Cl3": {"Vzz_1e21_V_per_m2": 10.5, "asymmetry": 0.85, "isotope": "35Cl", "quadrupole_coupling_size_MHz": 20.8, "highest_NQR_line_MHz": 11.6}, "Cl4": {"Vzz_1e21_V_per_m2": 9.57, "asymmetry": 0.25, "isotope": "35Cl", "quadrupole_coupling_size_MHz": 18.9, "highest_NQR_line_MHz": 9.55}, "Cl5": {"Vzz_1e21_V_per_m2": -13.7, "asymmetry": 0.95, "isotope": "35Cl", "quadrupole_coupling_size_MHz": 27.0, "highest_NQR_line_MHz": 15.4}, "Cl6": {"Vzz_1e21_V_per_m2": -14.2, "asymmetry": 0.57, "isotope": "35Cl", "quadrupole_coupling_size_MHz": 28.0, "highest_NQR_line_MHz": 14.7}}}, "structure": {"cell": {"a": 13.138, "b": 11.193, "c": 6.461, "beta": 101.48}, "sites": [["Fe", "4c", 0.1932, 0, 0.0559], ["Fe", "4c", 0.2181, 0.1813, 0.5524], ["Au", "2a", 0, 0.8207, 0], ["Au", "2b", 0, 0.35, 0.5], ["Cl", "4c", 0.112, 0.6672, 0.3457], ["Cl", "4c", 0.1301, 0.0162, 0.3565], ["Cl", "4c", 0.1333, 0.1588, 0.8546], ["Cl", "4c", 0.1401, 0.5058, 0.8651], ["Cl", "4c", 0.1447, 0.343, 0.353], ["Cl", "4c", 0.1457, 0.8372, 0.8507]], "relaxed_in": "r²SCAN+U+rVV10 (U = 2.5 eV on Fe)", "starting_structure": "a calculated one from the Alexandria database"}, "ground_state": {"method": "r²SCAN+U+rVV10", "program": "dft", "energy_above_hull_meV_per_atom": 130, "magnetic_order": "ferrimagnetic", "kind_of_order_is_decided_in_this_method": false}, "notes_on_the_results": {"notes": ["By Löwdin's projections in the DFT code, Au1's d orbitals hold 9.70 electrons, and dxy + dx²−y² − (dxz + dyz)/2 − dz² is +0.22, with z along the axis of Vzz; Au2's d orbitals hold 9.70 electrons, and dxy + dx²−y² − (dxz + dyz)/2 − dz² is +0.25, with z along the axis of Vzz. These counts move charge from anions to cations, so they compare only between sites with like neighbours, and to about 0.03 electron. A positive imbalance makes Vzz more positive, but uneven p orbitals, which aren't counted, often outweigh it.", "The gradient at Au1 and Au2 is less sure than the known error says. Those of linear gold(I) were 11 to 38% too small, and those of square-planar gold(III) up to 1.9 mm/s off, most of all where the measured one is near zero.", "Where the asymmetry is near 1, Vzz's sign and axis say little.", "The remaining notes are on the crystal's structure and ground state.", "The crystal's relaxation moved far from the starting structure.", "The crystal's relaxation began in space group C2/c with 18 atoms in the primitive cell, and didn't keep that symmetry.", "The magnetic order is undecided, since the lowest states are too close to rank with confidence.", "The gap depends on the order: in r²SCAN+U+rVV10 and on the same k-points, another state, with opposed spins and no net moment, has a gap that is 0.07 eV wider.", "The electrons with a U may settle in several states, and this is the lowest that a search found in this cell."]}, "run_times": {"this_property": ["r²SCAN+U+rVV10 single point with electric field gradients (18 atoms, 90 k-points, spin-polarised): 5.8 min on 4 vCPUs (Intel Xeon).", "r²SCAN+U+rVV10 single point (18 atoms, 90 k-points, spin-polarised): 2.6 min on 16 vCPUs (Intel Xeon).", "Together these used 65 vCPU-minutes."]}}